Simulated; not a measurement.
{"formula": "ZnRuSbO6", "space_group": "P4_2nm", "property": "Mössbauer parameters", "of": {"nucleus": "99Ru"}, "method": {"name": "r²SCAN", "program": "dft", "known_error": "In our tests its isomer shifts missed 11 measured ones by 0.06 mm/s on average, of a range of 1.9."}, "notes": ["The parameters are for atoms at rest. Velocities are for the γ ray of 89.4 keV. The coupling is eQVzz, for the excited level's tabulated quadrupole moment Q of +231 mb (Stone, IAEA, INDC(NDS)-0833, 2021).", "The hyperfine field rests on the calculated magnetic order, leaves out its orbital and dipolar parts, which can be as large, and isn't given as a value. In our tests on two oxides, with parallel spins, it was 0.9 and 2.9 times the measured one.", "The isomer shift is against Ru metal, from the density at the nucleus by a straight line that is fitted to the measured shifts of 11 sites. Four of those are complex ions, which we calculated in salts of our own choice. We haven't compared this nucleus's calculated couplings with measured ones.", "Spin–orbit coupling is left out, which can move the gradients at and beside Sb. In our tests it moved some heavy elements' by next to nothing, and Bi's in Bi₂Se₃ by over half.", "The gradients are those of the magnetic state, whose order, uneven filling of the orbitals or slight distortion can give a site a gradient or an asymmetry that the structure's symmetry forbids.", "The gradient at Ru depends on how its open d shell is filled, which spin–orbit coupling, left out here, can change. In our tests on four salts of Fe with nearly degenerate d orbitals, the splittings were mostly 1.6 to 3 times too large.", "The remaining notes are on the crystal's structure and ground state.", "The magnetic orders were compared without spin–orbit coupling, which is strong on Ru, and can change which is lowest.", "r²SCAN can choose the wrong magnetic order, or give one to a crystal that really has none."], "caution": "The crystal's structure or ground state is in some doubt; see the notes after the results.", "structure": {"cell": {"a": 4.646, "c": 9.203}, "sites": [["Zn", "2a", 0, 0, 0], ["Ru", "2a", 0, 0, 0.3325], ["Sb", "2a", 0, 0, 0.6696], ["O", "4c", 0.1876, 0.1876, 0.4984], ["O", "4c", 0.1974, 0.1974, 0.176], ["O", "4c", 0.202, 0.202, 0.829]], "relaxed_in": "r²SCAN", "starting_structure": "a calculated one from the Alexandria database"}, "values": {"sites": {"Ru": {"isomer_shift_mm_per_s": 0.02, "quadrupole_coupling_mm_per_s": 0.19, "Vzz_1e21_V_per_m2": 2.4, "asymmetry": 0.35, "Vzz_axis": "at right angles to c", "contact_hyperfine_field_T": null}}}, "ground_state": {"method": "r²SCAN", "program": "dft", "energy_above_hull_meV_per_atom": 37, "magnetic_order": "antiferromagnetic"}, "notes_on_the_results": {"notes": ["At Ru the calculation gives a contact hyperfine field of size 47.0 T.", "By Löwdin's projections, Ru's d orbitals hold 5.89 electrons, and dxy + dx²−y² − (dxz + dyz)/2 − dz² is −0.01, with z along the axis of Vzz. These counts move charge from anions to cations, so they compare only between sites with like neighbours, and to about 0.03 electron. A positive imbalance makes Vzz more positive, but uneven p orbitals, which aren't counted, often outweigh it.", "The remaining notes are on the crystal's structure and ground state.", "Without a U, the gap in r²SCAN of a compound with moments on an open d shell can be several times too narrow."]}, "run_times": {"this_property": ["r²SCAN single point with electric field gradients (36 atoms, 256 k-points, spin-polarised): 1.9 min on 16 vCPUs (AMD EPYC).", "r²SCAN single point (36 atoms, 256 k-points, spin-polarised): 2.4 min on 16 vCPUs (AMD EPYC).", "Together these used 69 vCPU-minutes."]}}